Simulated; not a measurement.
{"formula": "Ca2CuF6", "space_group": "Cmce", "property": "relaxed structure and formation energy", "method": {"name": "r²SCAN+U (U = 3 eV on Cu)", "program": "dft", "known_error": "On oxides, oxysalts and halides of mono- and divalent Cu in our tests, each left out of the fit of its elements' energies, it missed measured formation enthalpies by 0.02 eV per atom on average. Its competing phases and elements may have used one too. Put on one zero, their energies agreed within 0.13 meV per atom in nine of ten, but about one magnetic run in fifty ended in another state."}, "notes": ["A learned potential took the relaxation's first steps, and DFT finished it. No distortion of lower symmetry was looked for, except any that an order of spins or orbitals brings, so the crystal may be unstable against one.", "The hull is built from a list of measured and predicted phases of these elements, in the same method. Most of those were relaxed by a learned potential and then loosely by DFT, which in a few left the potential's cell as it was.", "The energies of the metals with a U, and of O₂, F₂ and Cl₂, each have a shift that is fitted to measured formation enthalpies.", "A label such as F1 counts that element's sites, in the structure's order.", "The formation energy is relative to fcc Ca, Cu's fitted energy and F₂'s fitted energy.", "Our list of phases has no other structure of this formula, so none was compared.", "In our tests on five chlorides and bromides, the gap in r²SCAN with a U was up to 1.5 eV too narrow. We have tested no fluoride, whose gap may be several eV too narrow.", "r²SCAN+U can choose the wrong magnetic order, or give one to a crystal that really has none."], "caution": "Some of these results are doubtful; see the notes after them.", "values": {"formation_energy_eV_per_atom": -3.474, "energy_above_hull_meV_per_atom": 4, "band_gap_eV": 3.74, "gap_is_direct": false, "least_direct_gap_eV": 3.96, "density_g_per_cm3": 3.71, "volume_Å3_per_atom": 12.82, "magnetic_order": "ferromagnetic", "kind_of_order_is_decided_in_this_method": false, "net_moment_μB_per_formula_unit": 1.0, "dimensions_of_bonding": 3, "is_polar": false, "nearest_neighbours_Å": {"Cu–F": 1.9, "Ca–F": 2.31}, "neighbours": {"Ca": "8 F at 2.31 to 2.38 Å", "Cu": "4 F at 1.90 Å [CuF₄ square]", "F1": "4 Ca (2 at 2.31 and 2 at 2.38 Å)", "F2": "1 Cu at 1.90 Å and 2 Ca at 2.36 and 2.37 Å"}, "shortest_distances_of_other_pairs_Å": {"Ca–Cu": 3.75, "Ca–Ca": 3.82, "Cu–Cu": 3.82}, "lowest_mixture_of_other_formulas": [{"formula": "CaCuF4", "space_group": "I4/mcm", "share_of_atoms": 0.667, "formation_energy_eV_per_atom": -3.088, "structure_is_from": "the Materials Project"}, {"formula": "CaF2", "space_group": "Fm-3m", "share_of_atoms": 0.333, "formation_energy_eV_per_atom": -4.259, "structure_is_from": "the Materials Project"}], "energy_above_that_mixture_meV_per_atom": 4}, "structure": {"cell": {"a": 15.818, "b": 5.405, "c": 5.399}, "sites": [["Ca", "8d", 0.3356, 0, 0], ["Cu", "4a", 0, 0, 0], ["F", "8e", 0.25, 0.2386, 0.25], ["F", "16g", 0.0835, 0.1779, 0.8211]], "relaxed_in": "r²SCAN+U (U = 3 eV on Cu)", "before_relaxation": {"source": "a guess, made by putting other elements into another crystal's structure, and relaxing or resizing it with learned potentials", "space_group": "Cmce", "cell": {"a": 15.712, "b": 5.43, "c": 5.421}, "sites": [["Ca", "8d", 0.3359, 0, 0], ["Cu", "4a", 0, 0, 0], ["F", "8e", 0.25, 0.2401, 0.25], ["F", "16g", 0.0834, 0.1773, 0.822]]}}, "notes_on_the_results": {"notes": ["The lowest orders that were compared lie within 1 meV per magnetic atom of each other, so in this method the crystal would order only below about 10 K, if at all, unless other pairs of spins couple more strongly.", "The relaxed crystal is itself among the listed phases, one built by analogy with a form of Sr₂CuF₆.", "The magnetic order is undecided, since the lowest states are too close to rank with confidence.", "Occupations of the d shells' natural orbitals, out of 1 for each spin, with U = 3 eV on Cu: Cu, majority 1.00 × 2, 0.99 × 2, 0.98 and minority 1.00 × 2, 0.99, 0.98, 0.23.", "The electrons with a U may settle in several states, and this is the lowest that a search found in this cell.", "The band gap runs from the top of the valence bands at the zone-boundary point k = (1, 0, 0) in the majority spin to the bottom of the conduction bands at a point near k = (0, 0.48, 0.29) in the other. The least direct gap within one spin lies at the zone-boundary point k = (1, 0, 0). Here k is in the reciprocal axes of the conventional cell."]}, "run_times": {"relaxation_and_ground_state": ["The learned potential PET-MAD, first guess at the structure, which DFT may not use (18 atoms): 12 s on 4 vCPUs (Intel Xeon).", "r²SCAN+U single point, 11 runs: from 8 s (18 atoms, 36 k-points, light settings) to 23 s (36 atoms, 18 k-points, spin-polarised, light settings) on 4 vCPUs (AMD EPYC), summing to 2.9 min.", "r²SCAN+U single point, 5 runs (spin-polarised): from 13 s (36 atoms, 18 k-points, light settings) to 21 s (36 atoms, 30 k-points, light settings) on 16 vCPUs (AMD EPYC), summing to 88 s.", "r²SCAN+U search for the lowest filling of the orbitals, 2 runs (18 atoms, 15 k-points, spin-polarised, light settings): 13 to 60 s each on 4 vCPUs (AMD EPYC).", "r²SCAN+U relaxation (18 atoms, 36 k-points, spin-polarised, 5 steps): 19 s on 16 vCPUs (AMD EPYC).", "r²SCAN+U single point with band energies, 2 runs (18 atoms, 200 k-points, spin-polarised): 18 s (bands at 34 k-points) and 25 s (bands at 74 k-points) on 16 vCPUs (AMD EPYC).", "Together these used 57 vCPU-minutes."]}}